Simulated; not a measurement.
{"formula": "ZrTe5", "space_group": "Cmcm", "property": "plasma frequency and Fermi velocity", "method": {"name": "r²SCAN+rVV10", "program": "The DFT code and BoltzTraP2 26.3.1", "known_error": "In our tests on 28 metals, its plasma frequencies missed the measured ones by 13% in the median and were mostly too high, most of all in the magnets Fe and FeSn, at 1.7 and 2.6 times the measured."}, "caution": "Some of these results are doubtful; see the notes after them.", "structure": {"cell": {"a": 4.022, "b": 14.792, "c": 13.675}, "sites": [["Zr", "4c", 0, 0.1821, 0.25], ["Te", "4c", 0, 0.8324, 0.25], ["Te", "8f", 0, 0.2888, 0.0656], ["Te", "8f", 0, 0.4319, 0.6493]], "relaxed_in": "r²SCAN+rVV10", "starting_structure": "a calculated one from the Materials Project"}, "values": {"plasma_frequency_eV": null, "rms_fermi_velocity_1e5_m_per_s": null, "resistivity_times_mean_free_path_1e-16_ohm_m2": null}, "ground_state": {"method": "r²SCAN+rVV10", "program": "dft", "energy_above_hull_meV_per_atom": 0, "magnetic_order": "none"}, "notes_on_the_results": {"notes": ["BoltzTraP2 interpolated the bands from 1656 irreducible k-points. The sums over the Fermi surface are at 300 K, without spin–orbit coupling. The plasma frequency is Drude's, unscreened. All electrons are taken to have one mean free path λ, which isn't calculated. Correlations that make electrons heavier are left out. The figures below failed a check, so they are only a guide, and aren't given as values.", "The plasma frequency is 0.58 eV along a, 0.47 along c and 0.11 along b, with a root mean square of 0.44. The root-mean-square velocity is 4.19 × 10⁵ m/s.", "The resistivity times λ is 771 × 10⁻¹⁶ Ω m² along a, 958 along c and 13000 along b, with a harmonic mean of 1200. A product of over 999 isn't given as a value, since it is only rough, and the k-mesh's noise can make it far too low.", "These figures aren't settled: between the two densest k-meshes that were used, the lowest, the middle and the highest plasma frequency differ by 0.05, 0.02 and 0.13 eV, and their root mean square by 13%.", "A plasma frequency under 0.2 eV may be mostly the k-mesh's noise.", "These figures fail our check of the slopes at some points, where the interpolated ones are about 15% too shallow.", "The remaining notes are on the crystal's structure and ground state.", "The ground state's bands, in r²SCAN+rVV10, touch or overlap only slightly, and that functional can close a real gap."]}, "run_times": {"this_property": ["r²SCAN+rVV10 single point with band energies, 10 runs (12 atoms, 80 k-points): from 14 s (bands at 50 k-points) to 2.9 min (bands at 828 k-points) on 16 vCPUs, summing to 11 min.", "BoltzTraP2, band interpolation and Boltzmann transport, 5 runs (12 atoms, 5 bands): from 3 s (258 irreducible k-points) to 23 s (1,656 irreducible k-points) on 4 vCPUs (Intel Xeon), summing to 41 s.", "Together these used 3.0 vCPU-hours."]}}